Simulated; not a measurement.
{"formula": "TbCuAl", "space_group": "P-62m", "property": "Bader charges", "method": {"name": "r²SCAN, with Bader's analysis of the density", "program": "our DFT code", "known_error": "In our tests on ten compounds of lanthanides with 4f in the core, our DFT code's charge on the lanthanide was 0.03 to 0.08 e higher than VASP's, and no other element's differed by more."}, "notes": ["Sites are numbered by element in the order of the structure's list, and are given only where an element's atoms differ by 0.05 e or more.", "A Bader charge is not an oxidation state: in a salt it's usually smaller, and in an alloy it also counts how the atoms share the space.", "Our own script averages the atoms' charges, and gives any maximum of the density on a bond between two like atoms of a non-metal or metalloid to those atoms.", "Electrons between the atoms, as in an electride, count as an atom's unless the density has a maximum there.", "The remaining notes are on the crystal's structure and ground state.", "Tb is calculated as trivalent, with its 4f electrons held in the core, so their moment and levels are left out. Its PAW file is pslibrary's, regenerated with an added f projector that was set by agreement with VASP."], "caution": "The crystal's structure or ground state is in some doubt; see the notes after the results.", "structure": {"cell": {"a": 7.038, "c": 3.988}, "sites": [["Tb", "3f", 0.416, 0, 0], ["Cu", "1a", 0, 0, 0], ["Cu", "2d", "1/3", "2/3", 0.5], ["Al", "3g", 0.7673, 0, 0.5]], "relaxed_in": "r²SCAN", "starting_structure": "a calculated one from the Materials Project"}, "values": {"mean_charges_e": {"Tb": 1.42, "Cu": -1.71, "Al": 0.29}, "charges_of_unlike_sites_e": {"Cu1": -2.24, "Cu2": -1.44}, "mean_basin_volumes_Å3": {"Tb": 17.7, "Cu": 22.7, "Al": 16.6}}, "ground_state": {"method": "r²SCAN", "program": "our DFT code", "energy_above_hull_meV_per_atom": 0, "magnetic_order_without_4f_moments": "none"}, "notes_on_the_results": {"notes": ["The remaining notes are on the crystal's structure and ground state.", "Learned potentials relaxed some other structures of this formula and put them higher, and DFT didn't calculate them, so one may still be lower."]}, "run_times": {"this_property": ["Our DFT code, r²SCAN single point with Bader charges (9 atoms, 588 k-points): 36 s on 4 vCPUs (AMD EPYC)."]}}